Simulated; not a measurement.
{"material": "amorphous Al₅₂Si₃₇Zr₁₁ oxide", "family": "amorphous high-κ oxides", "design": {"base": "Al", "second": "Zr", "second_percent": 11, "third": "Si", "third_percent": 37, "fourth": null, "fourth_percent": 0, "nitrogen": 0}, "nominal_atomic_percent": {"Al": 18.98, "O": 63.5, "Si": 13.5, "Zr": 4.01}, "method": "One cell of this glass, which learned potentials quenched from the melt and DFT then relaxed. One cell's values scatter about the glass's. Springs kept the hot anions from pairing. So fast a quench leaves more disorder than a real glass has, and the composition may really crystallise or unmix. VASP then calculated the cells in r²SCAN+rVV10 at one k-point, without spin. A cell counts as relaxed if no force is over 0.15 eV/Å. A learned potential proposes how the ions follow a strain or a field, and directions in which it slides are pinned. That can leave one cell's modulus a fifth too high. The moduli are Voigt's averages, an upper bound. Neighbours are counted within 1.32 times the cation's usual distance to its three nearest anions, and their means are over the cations. The mean bond length averages each kind of bond's median. The formation energy is from the elements' crystals and molecules, whose runs had their own cutoff and k-meshes, with no correction. The electrons' responses are plain r²SCAN's. The spectrum is of independent electrons on a finer mesh, with the empty bands raised by HSE06's shift. Tauc's line is fitted where α is 30,000 to 200,000 per cm, and no gap is given where it ends well below the cells' lowest transitions. The index is at 633 nm, from ε∞ in a finite field, with that spectrum's dispersion.", "check_against_measurements": {"summary": "Against measurements on dense films and bulk glasses of oxides and oxynitrides, this method's mean error, and its root-mean-square error in a change, were: density 1% low and 5% (45 cases); Young's modulus 18% low and 21% (29 cases); index 1% high and 3% (34 cases); dielectric constant κ 3% low and 37% (76 cases); Tauc gap 13% low and 23% (31 cases, and 1 with no value). Over amorphous materials of all sorts, they were 1% high and 2% for 50 bond lengths, and 1% high and 13% for 53 coordination numbers. No formation energy or thermal conductivity was compared.", "properties": {"density": {"bar": "met", "least_change_taken_as_resolved": "12%"}, "Young's modulus": {"bar": "missed, with an error in a change of 21% (23% among films), against a bar of 11% and 64% for predicting no change", "least_change_taken_as_resolved": "26%"}, "refractive index": {"bar": "missed, with an error in a change of 4.1% among films, against a bar of 3.5% and 19% for predicting no change", "least_change_taken_as_resolved": "7%"}, "dielectric constant κ": {"bar": "missed, with an error in a change of 37% (45% among films), against a bar of 15% and 90% for predicting no change", "least_change_taken_as_resolved": "57%"}, "Tauc gap": {"bar": "missed, with an error in a change of 23%, against a bar of 9% and 39% for predicting no change", "least_change_taken_as_resolved": "26%"}, "mean bond length": {"bar": "missed, with an error in a change of 2.7% among films, against a bar of 2% and 22% for predicting no change", "least_change_taken_as_resolved": "4%"}, "mean coordination number": {"bar": "missed, with an error in a change of 13% (15% among films), against a bar of 10% and 69% for predicting no change", "least_change_taken_as_resolved": "17%"}}}, "atoms_in_the_cell": {"Al": 18, "O": 61, "Si": 13, "Zr": 4}, "density_g_per_cm3": 3.204, "youngs_modulus_gpa": 124.6, "mean_coordination": 4.657, "mean_bond_length_angstrom": 1.811, "formation_energy_ev_per_atom": -3.148, "static_dielectric_constant": 8.036, "refractive_index": 1.678, "tauc_gap_ev": 5.827, "bulk_modulus_gpa": 95.673, "shear_modulus_gpa": 48.56, "electronic_dielectric_constant": 2.77, "hse06_gap_between_levels_at_gamma_ev": 5.443, "failures": [], "structure_from_the_learned_potential": {"cubic_cell_side_angstrom": 10.471, "positions_angstrom": {"Al": [[7.866, 9.236, 9.968], [9.219, 5.923, 9.253], [1.377, 5.593, 7.47], [3.985, 6.111, 9.581], [4.002, 0.772, 2.081], [0.24, 3.043, 8.451], [2.777, 9.55, 7.377], [4.028, 9.042, 5.052], [2.278, 0.633, 4.523], [6.242, 0.539, 6.576], [3.214, 9.259, 10.305], [1.482, 5.202, 10.378], [5.27, 8.093, 8.176], [5.508, 0.714, 9.81], [5.977, 6.226, 4.154], [9.759, 7.688, 0.786], [0.947, 0.368, 9.508], [2.314, 3.932, 5.603]], "O": [[2.749, 2.08, 1.882], [5.149, 6.281, 8.014], [6.676, 10.306, 0.402], [2.178, 6.429, 2.925], [0.851, 6.72, 0.638], [6.754, 8.493, 8.866], [5.63, 1.249, 2.371], [9.458, 2.25, 4.917], [8.818, 9.12, 1.07], [0.029, 4.657, 9.441], [6.474, 6.055, 2.467], [7.748, 5.505, 8.553], [1.339, 3.907, 1.186], [4.177, 8.558, 6.877], [9.036, 2.955, 7.969], [8.753, 0.105, 9.255], [4.059, 7.921, 9.539], [6.194, 3.899, 7.38], [3.2, 5.583, 0.64], [8.693, 6.222, 0.739], [3.212, 4.765, 4.157], [1.305, 8.57, 7.143], [8.748, 4.816, 5.69], [10.463, 6.626, 7.859], [0.66, 9.053, 9.568], [8.027, 0.784, 6.752], [2.631, 10.31, 8.944], [2.67, 8.587, 1.327], [2.225, 5.843, 5.937], [10.198, 6.826, 4.794], [6.149, 2.145, 5.737], [5.479, 4.88, 9.883], [3.028, 0.025, 5.945], [4.916, 3.774, 1.742], [4.413, 7.147, 4.427], [0.802, 0.507, 0.932], [5.457, 0.345, 8.108], [0.243, 8.268, 2.371], [1.756, 2.348, 4.669], [9.207, 7.747, 9.447], [3.549, 10.356, 3.546], [3.795, 3.333, 6.303], [2.436, 5.617, 8.852], [7.097, 7.403, 4.774], [0.215, 0.968, 7.876], [0.17, 2.141, 2.544], [8.224, 0.901, 2.345], [0.455, 4.347, 4.265], [1.098, 2.215, 9.873], [6.021, 9.725, 5.326], [5.836, 4.664, 4.951], [4.152, 0.15, 0.426], [7.424, 4.034, 1.047], [2.283, 8.134, 4.761], [8.853, 5.169, 3.069], [8.806, 9.374, 4.355], [6.639, 9.308, 2.874], [5.85, 2.374, 10.09], [9.509, 9.156, 7.183], [1.16, 3.85, 7.092], [0.717, 10.354, 4.167]], "Si": [[7.208, 8.942, 4.361], [6.798, 0.227, 2.011], [5.319, 3.554, 5.985], [5.943, 3.654, 0.524], [1.219, 2.184, 1.143], [1.628, 7.547, 1.876], [9.608, 5.372, 4.47], [6.245, 5.151, 8.407], [9.195, 0.253, 7.742], [2.841, 6.524, 4.506], [7.805, 5.405, 1.855], [0.007, 8.254, 8.292], [0.233, 2.728, 4.071]], "Zr": [[8.168, 3.013, 6.297], [3.131, 4.314, 2.201], [9.863, 10.334, 2.446], [0.236, 8.646, 5.249]]}}, "structure_relaxed_by_dft": {"cubic_cell_side_angstrom": 10.434, "positions_angstrom": {"Al": [[7.838, 9.208, 9.926], [9.188, 5.914, 9.227], [1.362, 5.569, 7.449], [3.972, 6.084, 9.558], [3.987, 0.765, 2.074], [0.22, 3.029, 8.411], [2.786, 9.53, 7.35], [4.027, 9.01, 5.017], [2.286, 0.633, 4.507], [6.199, 0.528, 6.542], [3.187, 9.22, 10.276], [1.474, 5.178, 10.343], [5.245, 8.056, 8.138], [5.473, 0.712, 9.768], [5.963, 6.197, 4.141], [9.728, 7.679, 0.783], [0.945, 0.372, 9.466], [2.291, 3.919, 5.582]], "O": [[2.74, 2.07, 1.874], [5.125, 6.251, 7.974], [6.656, 10.285, 0.39], [2.155, 6.389, 2.929], [0.848, 6.698, 0.635], [6.725, 8.466, 8.828], [5.609, 1.25, 2.37], [9.438, 2.216, 4.908], [8.778, 9.104, 1.072], [0.023, 4.639, 9.399], [6.472, 6.04, 2.458], [7.73, 5.485, 8.506], [1.322, 3.898, 1.183], [4.164, 8.521, 6.839], [8.977, 2.917, 7.94], [8.739, 0.113, 9.224], [4.032, 7.89, 9.498], [6.155, 3.863, 7.371], [3.187, 5.565, 0.65], [8.666, 6.205, 0.719], [3.222, 4.753, 4.164], [1.311, 8.552, 7.13], [8.704, 4.794, 5.667], [10.423, 6.607, 7.837], [0.676, 9.011, 9.559], [7.977, 0.768, 6.713], [2.623, 10.284, 8.915], [2.68, 8.55, 1.348], [2.209, 5.832, 5.926], [10.168, 6.805, 4.778], [6.101, 2.122, 5.7], [5.469, 4.878, 9.863], [3.034, 0.044, 5.929], [4.905, 3.769, 1.76], [4.408, 7.128, 4.399], [0.807, 0.503, 0.92], [5.418, 0.344, 8.071], [0.239, 8.242, 2.368], [1.768, 2.341, 4.636], [9.168, 7.745, 9.408], [3.549, 10.306, 3.533], [3.76, 3.316, 6.304], [2.432, 5.58, 8.82], [7.087, 7.366, 4.771], [0.221, 0.969, 7.827], [0.163, 2.137, 2.526], [8.195, 0.921, 2.345], [0.471, 4.33, 4.263], [1.086, 2.214, 9.826], [5.994, 9.682, 5.292], [5.827, 4.645, 4.95], [4.135, 0.142, 0.427], [7.414, 4.004, 1.04], [2.28, 8.116, 4.741], [8.858, 5.138, 3.04], [8.779, 9.351, 4.334], [6.616, 9.263, 2.851], [5.804, 2.369, 10.048], [9.474, 9.127, 7.151], [1.136, 3.834, 7.057], [0.727, 10.327, 4.154]], "Si": [[7.186, 8.903, 4.341], [6.777, 0.228, 2.0], [5.282, 3.534, 5.972], [5.921, 3.638, 0.532], [1.21, 2.183, 1.129], [1.624, 7.514, 1.88], [9.581, 5.352, 4.458], [6.227, 5.129, 8.378], [9.156, 0.266, 7.702], [2.836, 6.502, 4.503], [7.796, 5.377, 1.841], [0.01, 8.231, 8.267], [0.24, 2.711, 4.056]], "Zr": [[8.117, 2.988, 6.256], [3.115, 4.298, 2.211], [9.828, 10.31, 2.444], [0.233, 8.627, 5.239]]}}, "run_times": ["melt and quench on the learned potential PET-MAD-S 1.6 (with VASP's single points, to correct its pressure), 6 runs (96 to 104 atoms): 5,818 to 6,575 s each on 4 vCPUs (AMD EPYC).", "r²SCAN+rVV10 relaxation in VASP, 6 runs (96 to 104 atoms): 252 to 437 s each on 16 vCPUs (AMD EPYC, Intel Xeon).", "r²SCAN response to a field in VASP, 4 runs (96 to 104 atoms): 1,052 to 1,850 s each on 16 vCPUs (AMD EPYC).", "r²SCAN+rVV10 force constants in VASP, 4 runs (96 to 104 atoms): 416 to 2,084 s each on 16 vCPUs (AMD EPYC).", "r²SCAN+rVV10 elastic constants in VASP, 6 runs (96 to 104 atoms): 586 to 3,967 s each on 16 vCPUs (AMD EPYC).", "HSE06 levels in VASP, 4 runs (96 to 104 atoms): 127 to 161 s each on 16 vCPUs (AMD EPYC).", "r²SCAN optical spectrum in VASP, 4 runs (96 to 104 atoms): 405 to 668 s each on 16 vCPUs (AMD EPYC)."]}